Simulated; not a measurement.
{"formula": "SrZn2Ge2", "space_group": "C2/m", "property": "plasma frequency and Fermi velocity", "method": {"name": "r²SCAN", "program": "The DFT code and BoltzTraP2 26.3.1", "known_error": "In our tests on 28 metals, its plasma frequencies missed the measured ones by 13% in the median and were mostly too high, most of all in the magnets Fe and FeSn, at 1.7 and 2.6 times the measured."}, "notes": ["BoltzTraP2 interpolated the bands from 4202 irreducible k-points. The sums over the Fermi surface are at 300 K, without spin–orbit coupling. The plasma frequency is Drude's, unscreened. All electrons are taken to have one mean free path λ, which isn't calculated. Correlations that make electrons heavier are left out."], "structure": {"cell": {"a": 6.243, "b": 6.169, "c": 6.059, "beta": 119.88}, "sites": [["Sr", "2a", 0, 0, 0], ["Zn", "4h", 0, 0.2232, 0.5], ["Ge", "4i", 0.408, 0, 0.7568]], "relaxed_in": "r²SCAN", "starting_structure": "a calculated one from the Alexandria database"}, "values": {"plasma_frequency_eV": 1.69, "rms_fermi_velocity_1e5_m_per_s": 4.96, "resistivity_times_mean_free_path_1e-16_ohm_m2": 94.2, "lowest_plasma_frequency_eV": 1.64, "highest_plasma_frequency_eV": 1.76, "resistivity_times_mean_free_path_along_best_axis_1e-16_ohm_m2": 89.7, "resistivity_times_mean_free_path_along_worst_axis_1e-16_ohm_m2": 98.5}, "ground_state": {"method": "r²SCAN", "program": "dft", "energy_above_hull_meV_per_atom": 0, "magnetic_order": "none"}, "notes_on_the_results": {"notes": ["The plasma frequency is 1.76 eV at 8° from the normal to the ab plane, 1.68 at 8° from a and 1.64 along b, with a root mean square of 1.69. On their own k-mesh, these sums have 0.090 states per eV and atom at the Fermi level.", "The resistivity times λ is 89.7 × 10⁻¹⁶ Ω m² at 14° from c, 95.0 along b and 98.5 at 14° from the normal to the bc plane, with a harmonic mean of 94.2."]}, "run_times": {"this_property": ["r²SCAN single point with band energies (5 atoms, 528 k-points, bands at 241 k-points): 26 s on 4 vCPUs (Intel Xeon).", "r²SCAN single point with band energies, 7 runs (5 atoms, 528 k-points): from 5 s (bands at 320 k-points) to 20 s (bands at 2,101 k-points) on 16 vCPUs, summing to 67 s.", "BoltzTraP2, band interpolation and Boltzmann transport, 3 runs (5 atoms, 4 bands): from 4 s (241 irreducible k-points) to 11 s (1,448 irreducible k-points) on 4 vCPUs (Intel Xeon), summing to 20 s.", "BoltzTraP2, band interpolation and Boltzmann transport (5 atoms, 4 bands, 4,202 irreducible k-points): 97 s on 32 vCPUs (AMD EPYC).", "Together these used 73 vCPU-minutes."]}}